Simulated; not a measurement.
{"formula": "TbHoCl3", "space_group": "C2/m", "property": "effective masses", "method": {"name": "r²SCAN+rVV10 without spin–orbit coupling or phonons, as the bare bands' conductivity masses, averaged over each edge's carriers at 300 K", "program": "Our DFT code and BoltzTraP2 26.3.1", "known_error": "We have no test with 4f electrons in the core, and in our tests against HSE06 with spin–orbit coupling, r²SCAN's mean masses were 8% off for the electrons of 12 semiconductors and 13% off for the holes of nine, which were mostly too light."}, "notes": ["A carrier's mass is the harmonic mean over directions.", "The distance to the next band is the least at one k-point, among the states within 0.1 eV of the edge.", "Real 4f levels, which are left out, can lie within the gap, and then take the place of a band edge.", "Values are capped at 50 mₑ. A heavier mass is only rough, and the interpolation's noise can make it far too light.", "Coordinates of k are in the reciprocal axes of the conventional cell.", "The remaining notes are on the crystal's structure and ground state.", "Tb and Ho are calculated as trivalent, with their 4f electrons held in the core, so those moments and levels are left out. Their PAW files are pslibrary's, regenerated with an added f projector that was set by agreement with VASP."], "caution": "Some of these results are doubtful; see the notes after them.", "structure": {"cell": {"a": 14.958, "b": 3.799, "c": 10.044, "beta": 117.79}, "sites": [["Tb", "4i", 0.1375, 0, 0.2924], ["Ho", "4i", 0.4112, 0, 0.0511], ["Cl", "4i", 0.0506, 0, 0.7349], ["Cl", "4i", 0.2295, 0, 0.1161], ["Cl", "4i", 0.3433, 0, 0.4881]], "relaxed_in": "r²SCAN+rVV10", "starting_structure": "a calculated one from the Alexandria database"}, "values": {"electron_mass_mₑ": 1.5, "electron_masses_by_direction_mₑ": {"along b": 0.87, "at 6° from c": 1.4, "at 6° from the normal to the bc plane": 6.5}, "electron_density_of_states_mass_mₑ": 3.0, "effective_density_of_conduction_states_at_300_K_per_cm3": 1.3e+20, "conduction_bottom_at": "near k = (1, 0.41, 0)", "distance_to_the_next_conduction_band_eV": 0.1, "hole_mass_mₑ": 2.5, "hole_masses_by_direction_mₑ": {"along a": 1.7, "along b": 1.7, "normal to the ab plane": "over 50"}, "hole_density_of_states_mass_mₑ": 5.8, "effective_density_of_valence_states_at_300_K_per_cm3": 3.5e+20, "valence_top_at": "near k = (0, 0.3, 0)", "distance_to_the_next_valence_band_eV": 0.2}, "ground_state": {"method": "r²SCAN+rVV10", "program": "our DFT code", "energy_above_hull_meV_per_atom": 0, "magnetic_order_without_4f_moments": "none"}, "notes_on_the_results": {"notes": ["Holes, whose edge lies at a point near k = (0, 0.3, 0): 1.67 mₑ along a, 1.69 along b and 76 normal to the ab plane, with a harmonic mean of 2.50. Their density-of-states mass, with all bands and valleys, is 5.77 mₑ. At the edge's own wavevector, the next band lies 0.44 eV lower. Among the states within 0.1 eV of the edge, that vertical distance falls to about 0.20 eV.", "HSE06 puts the valence top near k = (0, 0.22, 0), so the holes' masses may differ from these.", "The remaining notes are on the crystal's structure and ground state.", "The crystal's strongest bonds, judged by their lengths, formed layers before its relaxation, and now form a three-dimensional network.", "At its size, the gap in r²SCAN+rVV10 is typically 20 to 40% too narrow, by our tests, and can be under half the real one."]}, "run_times": {"this_property": ["Our DFT code, r²SCAN+rVV10 single point with band energies, 5 runs (10 atoms, 108 k-points): from 12 s (bands at 64 k-points) to 24 s (bands at 320 k-points) on 16 vCPUs (Intel Xeon), summing to 77 s.", "Our DFT code, r²SCAN+rVV10 single point with band energies (10 atoms, 108 k-points, bands at 2 k-points): 16 s on 4 vCPUs (Intel Xeon).", "BoltzTraP2, band interpolation and Boltzmann transport (10 atoms, 4 bands, 578 irreducible k-points): 6 s on 4 vCPUs (Intel Xeon).", "Together these used 22 vCPU-minutes."]}}